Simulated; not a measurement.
{"formula": "La2Ga", "space_group": "Immm", "property": "relaxed structure and formation energy", "method": {"name": "r²SCAN", "program": "dft", "known_error": "On alloys and other crystals with few anions or none in our tests, it missed measured formation enthalpies by 0.05 eV per atom and volumes by 1.5% on average. Its competing phases and elements may have used any of our builds. Put on one zero, their energies agreed within 0.13 meV per atom in nine of ten, but about one magnetic run in fifty ended in another state."}, "notes": ["The states at the Fermi level are averaged over about 0.1 eV.", "The formation energy is relative to double hcp La and α-Ga."], "structure": {"cell": {"a": 3.776, "b": 4.281, "c": 10.974}, "sites": [["La", "4i", 0, 0, 0.3559], ["Ga", "2a", 0, 0, 0]], "relaxed_in": "r²SCAN", "before_relaxation": {"source": "a calculated one from the Alexandria database", "space_group": "Immm", "cell": {"a": 3.679, "b": 4.352, "c": 10.979}, "sites": [["La", "4i", 0, 0, 0.3578], ["Ga", "2a", 0, 0, 0]]}}, "values": {"formation_energy_eV_per_atom": -0.434, "energy_above_hull_meV_per_atom": 64, "cohesive_energy_eV_per_atom": 4.0, "band_gap_eV": 0.0, "states_at_fermi_level_per_eV_per_atom": 0.81, "unenhanced_sommerfeld_coefficient_mJ_per_K2_per_mol_of_atoms": 1.9, "density_g_per_cm3": 6.51, "volume_Å3_per_atom": 29.56, "magnetic_order": "antiferromagnetic", "kind_of_order_is_decided_in_this_method": true, "net_moment_μB_per_formula_unit": 0.0, "dimensions_of_bonding": 3, "is_polar": false, "nearest_neighbours_Å": {"La–La": 3.16, "La–Ga": 3.26}, "neighbours": {"La": "7 La (1 at 3.16, 4 at 3.68 and 2 at 3.78 Å) and 5 Ga (4 at 3.26 and 1 at 3.91 Å)", "Ga": "10 La (8 at 3.26 and 2 at 3.91 Å) and 2 Ga at 3.78 Å"}, "lowest_mixture_of_other_formulas": [{"formula": "La5Ga3", "space_group": "P4/ncc", "share_of_atoms": 0.667, "formation_energy_eV_per_atom": -0.557, "structure_is_from": "the Materials Project"}, {"formula": "La3Ga", "space_group": "P2_1/c", "share_of_atoms": 0.333, "formation_energy_eV_per_atom": -0.38, "structure_is_from": "our own calculations"}], "energy_above_that_mixture_meV_per_atom": 64}, "notes_on_the_results": {"notes": ["DFT reaches this structure both by itself and after a learned potential has taken the relaxation's first steps. No distortion of lower symmetry was looked for, except any that an order of spins or orbitals brings, so the crystal may be unstable against one.", "The hull is built from a list of measured and predicted phases of these elements, in the same method. Most of those were relaxed by a learned potential and then loosely by DFT, which in a few left the potential's cell as it was. Unlike the crystal, the competing phases and elements weren't searched for opposed orders of spins that no one atom holds, which could lower some of them.", "Another structure of this formula, one built by analogy with a form of Pr₂Ga, in space group Pnma, lies 59 meV per atom below the crystal. That structure has a formation energy of −0.494 eV per atom and 29.6 Å³ per atom, and is listed with 12 atoms in its primitive cell. On its own mesh of k-points, that structure's gap is zero in r²SCAN.", "Each spin is spread over several atoms or lies between them. The spin density's absolute value adds up to 1.06 μB per formula unit, and the moments within atomic spheres, without their signs, to 0.22. The state that counts as parallel spins has a net moment of 1.24 μB per formula unit. DFT often gives a metal weak moments that the real one lacks, so this one's may not be real."]}, "run_times": {"relaxation_and_ground_state": ["The learned potential PET-MAD, first guess at the structure, which DFT may not use (3 atoms): 9 s on 4 vCPUs (AMD EPYC).", "r²SCAN single point, 16 runs: from 7 s (3 atoms, 432 k-points, light settings) to 29 s (6 atoms, 240 k-points, spin-polarised, light settings) on 4 vCPUs (Intel Xeon), summing to 4.3 min.", "r²SCAN single point, 2 runs (spin-polarised): 12 s (6 atoms, 1,280 k-points) and 19 s (12 atoms, 108 k-points, light settings) on 16 vCPUs.", "r²SCAN relaxation, 3 runs (3 atoms, spin-polarised): from 21 s (400 k-points, 4 steps) to 75 s (480 k-points, 7 steps) on 4 vCPUs (Intel Xeon), summing to 2.1 min.", "r²SCAN relaxation, 2 runs (spin-polarised, 5 steps): 27 s (3 atoms, 2,560 k-points) and 60 s (6 atoms, 1,280 k-points) on 16 vCPUs (Intel Xeon).", "r²SCAN single point, 16 runs (spin-polarised): from 11 s (3 atoms, 240 k-points, light settings) to 20 min (6 atoms, 1,568 k-points) on 4 vCPUs (Intel Xeon), summing to 35 min.", "r²SCAN single point, 2 runs (6 atoms, 3,240 k-points, spin-polarised): 91 to 94 s each on 16 vCPUs (Intel Xeon).", "r²SCAN relaxation (6 atoms, 240 k-points, spin-polarised, 5 steps): 84 s on 4 vCPUs (Intel Xeon).", "r²SCAN relaxation (6 atoms, 1,568 k-points, spin-polarised, 5 steps): 2.6 min on 16 vCPUs (Intel Xeon).", "r²SCAN single point with band energies (6 atoms, 1,568 k-points, bands at 386 k-points, spin-polarised): 7.4 min on 4 vCPUs (Intel Xeon).", "Together these used 5.4 vCPU-hours."]}}